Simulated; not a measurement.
{"formula": "BaPt2InSn", "space_group": "P2_1/m", "property": "surface energy and work function", "of": {"face": "(0 0 1)", "terminations": ["Ba, with Pt at 1.29 Å beneath it as cut", "Sn, with 2 Pt at 1.18 Å beneath it as cut"]}, "method": {"name": "r²SCAN on a slab", "program": "dft", "known_error": "In our r²SCAN tests, work functions were 0.2 eV too low on average and up to 0.7 (37 faces of 16 crystals), and five elements' mean surface energies within 21% of measurement; compounds' are untested."}, "notes": ["The surface stress is rough: in our test on one face of a metal, it went from 0.8 to 1.9 N/m with the mesh and the thickness.", "The cut breaks 17.4 Ba–Pt (3.19 to 3.92 Å), 17.4 Ba–Sn (3.59 to 3.77 Å) and 4.3 Pt–Sn (2.71 Å) bonds per nm², for the two new faces together.", "The slab's two sides differ, so its energy and stress are their means, and any pair of numbers is in the order of the terminations.", "The slab is bare and stoichiometric. A learned potential (PET-OMat) chose its cut and starting positions, from which r²SCAN relaxed it, with its middle held. A reconstruction may have been missed, and no other thickness was tried.", "The values leave out spin–orbit coupling."], "values": {"mean_surface_energy_J_per_m2": 0.9, "work_function_eV": [1.73, 4.59], "mean_tensile_surface_stress_averaged_over_directions_N_per_m": 1.5, "outer_atoms_move_out_from_slab_middle_A": [{"Ba": -0.13}, {"Sn": -0.04}]}, "structure": {"cell": {"a": 4.891, "b": 4.713, "c": 10.594, "beta": 92.58}, "sites": [["Ba", "2e", 0.2351, 0.25, 0.2447], ["Pt", "2e", 0.2695, 0.25, 0.633], ["Pt", "2e", 0.8202, 0.25, 0.0034], ["In", "2e", 0.756, 0.25, 0.502], ["Sn", "2e", 0.3058, 0.25, 0.8889]], "relaxed_in": "r²SCAN", "starting_structure": "a calculated one from the Open Quantum Materials Database", "slab": {"atoms": 10, "thickness_A": 10.6, "surface_cell": {"a": 4.71, "b": 4.89, "gamma": 90.0}}}, "ground_state": {"method": "r²SCAN", "program": "dft", "energy_above_hull_meV_per_atom": 0, "magnetic_order": "none"}, "notes_on_the_results": {"notes": ["Another cut of this face gives 0.85 J/m², as the mean of its two sides."]}, "run_times": {"this_property": ["The learned potential PET-OMat, first guess at the structure, which DFT may not use (10 atoms): 13 s on 4 vCPUs (AMD EPYC).", "The learned potential PET-OMat, screening and relaxations of candidate slabs, 4 runs (at most 112 atoms): from 31 s (1 face) to 4.0 min (15 faces) on 16 vCPUs, summing to 6.2 min.", "r²SCAN relaxation in a fixed cell, 5 runs (cell with vacuum): from 30 s (10 atoms, 64 k-points, 4 steps) to 2.2 min (30 atoms, 32 k-points, 6 steps) on 16 vCPUs, summing to 6.3 min.", "r²SCAN single point, 9 runs: from 29 s (20 atoms, 448 k-points) to 1.9 min (30 atoms, 72 k-points, cell with vacuum) on 16 vCPUs, summing to 11 min.", "Together these used 6.2 vCPU-hours.", "These runs were for 5 cuts of its faces together."]}}